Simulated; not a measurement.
{"formula": "Rb2Li2PaS4", "space_group": "C2/m", "property": "refractive index and optical absorption", "method": {"name": "r²SCAN+rVV10 by independent particles, moved to HSE06's gap, without excitons, local fields, phonons or spin–orbit coupling", "program": "dft", "known_error": "We have no test on magnets, and in our tests on 54 other crystals with direct gaps over 1.2 eV, it missed the refractive index measured below the gap by 3% on average."}, "notes": ["Spin–orbit coupling, which is left out, splits a partly filled f shell, and may change the gap and this spectrum markedly.", "The onsets share the error of HSE06's gap. We have no test on such magnets, and in our tests on four magnetic dioxides of actinides HSE06 missed the measured gap by 0.3 eV on average.", "The remaining notes are on the crystal's structure and ground state.", "Few compounds of Pa have been made, so a missing competing phase is likelier than usual.", "A partly filled 5f shell has several states in r²SCAN, and a calculation can end in one that is up to 0.1 eV per atom above the lowest, with another gap and another ranking of the magnetic orders.", "r²SCAN puts the filled 5f levels of protactinium too high and the empty ones too low, so the real gap may be much wider than r²SCAN's.", "With spin–orbit coupling a gap in r²SCAN+rVV10 is usually too narrow, so it needn't be nearer the real one than the gap without.", "r²SCAN+rVV10 can choose the wrong magnetic order, or give one to a crystal that really has none."], "caution": "Some of these results are doubtful; see the notes after them.", "structure": {"cell": {"a": 14.936, "b": 4.134, "c": 7.629, "beta": 109.72}, "sites": [["Rb", "4i", 0.139, 0, 0.5636], ["Li", "4i", 0.3176, 0, 0.0123], ["Pa", "2a", 0, 0, 0], ["S", "4i", 0.1937, 0, 0.1592], ["S", "4i", 0.4819, 0, 0.2278]], "relaxed_in": "r²SCAN+rVV10", "starting_structure": "a calculated one from the Alexandria database"}, "values": {"refractive_index_at_long_wavelengths": 2.03, "electronic_permittivity": 4.11, "refractive_index_at_589_nm": 2.11, "refractive_index_at_589_nm_by_polarisation": {"at 5° from c": 2.04, "at 30° from b": 2.14, "at 33° from a": 2.14}, "birefringence_at_long_wavelengths": 0.084, "birefringence_at_589_nm": 0.099, "abbe_number": null, "onset_of_direct_absorption_at_1_per_μm_eV": 2.49, "onset_above_band_gap_eV": 0.33, "onset_of_direct_absorption_at_10_per_μm_eV": 4.91, "direct_absorption_at_589_nm_per_μm": 0, "efficiency_of_an_ideal_solar_cell_0.5_μm_thick_by_direct_absorption_percent": 8.1}, "ground_state": {"method": "r²SCAN+rVV10", "program": "dft", "energy_above_hull_meV_per_atom": 0, "magnetic_order": "antiferromagnetic"}, "notes_on_the_results": {"notes": ["Every transition is moved up by 1.34 eV, which makes the least direct gap 2.16 eV, as in HSE06. That is also its band gap.", "The transition across r²SCAN+rVV10's least direct gap is forbidden or nearly so: its Kane energy 2|p|²/m is under 0.01 eV. No transition at that point up to 3.0 eV higher has a mean Kane energy of 1 eV.", "Direct absorption that is under 1 per μm, but can still matter in a thick piece, begins at the least direct gap of 2.16 eV.", "Some polarisation reaches 1 per μm at 2.22 eV, but from 2.26 to 2.42 eV none does, and only at 3.11 eV do they all. The first polarisation lies along a and the last at 4° from b, 85° apart. In between, the strongest absorption falls back to 0.04 per μm, at 2.78 eV.", "Up to 9 eV, the mean ε₂, smoothed by 0.1 eV, has peaks of 0.32 at 3.4 eV, 5.4 at 6.7 eV and 5.8 at 8.7 eV.", "The mean index rises by 0.0362 from 656 to 486 nm, for an Abbe number of 30.5, which doesn't count, since the crystal absorbs at or near those wavelengths.", "Sunlight (AM1.5G) offers 11.4 mA/cm² above the band gap of 2.16 eV, of which a film 500 nm thick on a mirror, with no reflection at its front, absorbs 4.8. With only the radiative loss of a perfect absorber with that gap, a film's efficiency would be 8.1%. That is as uncertain as the absorption near the edge.", "The shift exceeds the gap that it corrects, so the strength of the absorption near the edge is uncertain. Where that absorption is strong, the index is uncertain too, even at long wavelengths. In a magnet one shift for all transitions is crude, and those within an ion's own shell, which colour many such crystals, are missing. With Pa, spin–orbit coupling could lower the edge by anything from almost nothing to about 1.2 eV, and no value from this spectrum is corrected for that. If p, d or f levels of Pa form a band edge, spin–orbit coupling mixes them, which can brighten a weak or forbidden transition, though not one that parity forbids, and can shrink the spread between polarisations. r²SCAN+rVV10 misplaces the f levels of Pa, so the transitions from or to them are unreliable.", "A weaker band lies below the main absorption, and the onset at 1 per μm may be either's.", "The remaining notes are on the crystal's structure and ground state.", "The ground state's moments on protactinium are the spins alone, without the orbital moments that spin–orbit coupling brings. The real moments on protactinium, and their order, may be quite different, or they may vanish."]}, "run_times": {"this_property": ["HSE06 single point with band energies, 2 runs (18 atoms, 3×3×3 k-mesh, bands at 10 k-points, spin-polarised): 4.7 to 7.8 min each on 32 vCPUs (AMD EPYC).", "PBEsol+U single point, 2 runs (18 atoms, 8 k-points, spin-polarised): 17 s to 4.0 min each on 4 vCPUs (Intel Xeon).", "PBEsol+U search for the lowest filling of the orbitals (18 atoms, 8 k-points, spin-polarised, light settings): 2.0 min on 4 vCPUs (Intel Xeon).", "r²SCAN+rVV10 single point with independent-particle optics, 2 runs (18 atoms, 112 k-points, spin-polarised): 1.9 min (1 k-point for the optics, 51 empty bands) and 22 min (105 empty bands, k·p interpolation between the k-points) on 16 vCPUs.", "Together these used 13 vCPU-hours."]}}